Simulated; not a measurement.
{"formula": "Lu2Cu(SO4)2(TeO3)2", "space_group": "P-1", "property": "dielectric response", "method": {"name": "r²SCAN finite displacements for the vibrations and the Born charges, by forces and Berry phases, and HSE06 perturbation theory for the electronic permittivity, at 0 K, in its magnetic order", "program": "dft", "known_error": "In our tests of this method on magnetic insulators in which HSE06 gave a value, most of them with a U, the electronic permittivity was typically 5% from the measured one (12 crystals, whose mean errors reached 10%), and the static one typically 7% (15, many measured at room temperature, whose mean errors reached 21%)."}, "notes": ["Perturbation theory here doesn't take r²SCAN with spin, so the electronic permittivity is HSE06's, on the same structure.", "The indices and the reflectance, at normal incidence, hold well below the gap and above the vibrations, and the polarisability is by Clausius and Mossotti's relation. A single permittivity is a mean over directions, and the single index and the reflectance follow from the mean electronic permittivity. The principal indices are listed lowest first, and the birefringence is their spread.", "Tensors have x along a and y in the plane of a and b, and a Born tensor is that of the atom at its site's listed position, with a row for each direction of the field. An element's sites are numbered in the structure's order.", "The listed frequencies are harmonic, at Γ and transverse, with each degenerate set given once. Stability away from Γ wasn't calculated.", "The values leave out spin–orbit coupling.", "The remaining notes are on the crystal's structure and ground state.", "r²SCAN can choose the wrong magnetic order, or give one to a crystal that really has none."], "caution": "The crystal's structure or ground state is in some doubt; see the notes after the results.", "structure": {"cell": {"a": 5.331, "b": 8.102, "c": 8.128, "alpha": 114.96, "beta": 105.7, "gamma": 96.92}, "sites": [["Lu", "2i", 0.3269, 0.2666, 0.4659], ["Cu", "1a", 0, 0, 0], ["Te", "2i", 0.3738, 0.7365, 0.859], ["S", "2i", 0.0924, 0.7719, 0.2717], ["O", "2i", 0.0348, 0.2549, 0.9246], ["O", "2i", 0.0584, 0.8061, 0.773], ["O", "2i", 0.1079, 0.321, 0.6759], ["O", "2i", 0.1992, 0.9745, 0.416], ["O", "2i", 0.3213, 0.6844, 0.2818], ["O", "2i", 0.3724, 0.5773, 0.6103], ["O", "2i", 0.3851, 0.0742, 0.1499]], "relaxed_in": "r²SCAN", "starting_structure": "a measured one from the Crystallography Open Database"}, "values": {"static_permittivity": 8.81, "electronic_permittivity": 3.14, "ionic_permittivity": 5.67, "refractive_index": 1.77, "principal_refractive_indices": [1.689, 1.797, 1.827], "birefringence": 0.137, "reflectance_below_the_gap": 0.078, "electronic_polarisability_Å3_per_formula_unit": 29.3, "static_permittivity_tensor": [[9.14, -0.32, -1.34], [-0.32, 8.45, 1.7], [-1.34, 1.7, 8.85]], "electronic_permittivity_tensor": [[3.31, 0, -0.06], [0, 3.04, 0.19], [-0.06, 0.19, 3.07]], "born_charges_e": [{"site": "Lu", "mean": 4.09, "tensor": [[4.08, 0.09, 0.26], [0.1, 4.0, -0.14], [-0.14, 0.4, 4.2]]}, {"site": "Cu", "mean": 1.94, "tensor": [[2.51, -0.3, -0.21], [0.03, 1.62, 0.3], [-0.05, -0.09, 1.68]]}, {"site": "Te", "mean": 3.58, "tensor": [[4.21, 0.09, -0.34], [-0.2, 3.26, 0.88], [-0.29, 0.96, 3.28]]}, {"site": "S", "mean": 4.07, "tensor": [[4.01, 0.25, -0.07], [0.31, 4.39, -0.41], [0.25, -0.6, 3.8]]}, {"site": "O1", "mean": -1.64, "tensor": [[-1.27, 0.03, -0.15], [0.05, -1.48, 0.78], [-0.23, 0.73, -2.15]]}, {"site": "O2", "mean": -1.89, "tensor": [[-2.84, 1.05, -0.68], [0.52, -1.11, 0.08], [-0.23, -0.08, -1.72]]}, {"site": "O3", "mean": -1.89, "tensor": [[-2.25, -0.98, 0.63], [-1.08, -2.04, 0.33], [0.57, 0.28, -1.38]]}, {"site": "O4", "mean": -1.71, "tensor": [[-1.0, -0.15, -0.08], [-0.23, -2.68, -0.76], [-0.13, -0.65, -1.46]]}, {"site": "O5", "mean": -1.76, "tensor": [[-2.38, 0.76, -0.61], [0.77, -1.46, 0.38], [-0.55, 0.38, -1.43]]}, {"site": "O6", "mean": -2.02, "tensor": [[-1.61, -0.23, 0.82], [0.15, -2.0, -1.06], [0.82, -0.59, -2.45]]}, {"site": "O7", "mean": -1.8, "tensor": [[-2.2, -0.76, 0.32], [-0.42, -1.68, -0.25], [-0.06, -0.78, -1.53]]}], "infrared_active_frequencies_cm-1": [70, 94, 109, 122, 128, 148, 154, 167, 188, 210, 217, 229, 253, 283, 302, 434, 444, 447, 456, 500, 593, 607, 627, 639, 694, 761, 1022, 1067, 1126, 1163], "permittivity_that_each_adds": [0.71, 0.15, 0.06, 0.42, 0.27, 0.15, 0.27, 0.22, 0.54, 0.56, 0.17, 0.37, 0.06, 0.29, 0.16, 0.08, 0.01, 0.04, 0.07, 0.19, 0.03, 0.06, 0.2, 0.0, 0.21, 0.04, 0.0, 0.12, 0.09, 0.1], "other_optical_frequencies_cm-1": [67, 80, 85, 105, 125, 133, 150, 155, 176, 184, 214, 221, 238, 276, 321, 375, 448, 452, 468, 479, 590, 609, 646, 648, 716, 784, 1026, 1066, 1110, 1178], "highest_polar_longitudinal_frequency_cm-1": 1235}, "ground_state": {"method": "r²SCAN", "program": "dft", "energy_above_hull_meV_per_atom": 0, "magnetic_order": "antiferromagnetic"}, "notes_on_the_results": {"notes": ["Of the 5.67 that the ions add to the mean permittivity, 0.71 comes from the vibration at 70 cm⁻¹ (kinetic energy 38% O, 25% Te, 16% Cu and 14% Lu), 0.56 from that at 210 cm⁻¹ (64% O, 15% Lu and 14% S) and 0.54 from that at 188 cm⁻¹ (63% O and 11% S). The polar vibrations' mean frequency, weighted by what each adds and taken over inverse squares, is 141 cm⁻¹.", "The lowest optical vibration's kinetic energy is 49% Lu, 24% O and 23% Te, and the highest one's 55% O and 45% S.", "The structure's symmetry forbids piezoelectricity.", "For comparison, the crystal was relaxed again and calculated wholly in PBEsol, with a U of 7 eV on Cu. Its volume there is 1.3% smaller. Its gap on the k-mesh is then 2.22 eV. That gives a mean electronic permittivity of 3.65 and a static one of 11.0, with the lowest vibration at 66 cm⁻¹. That relaxation, and any run in PBEsol with phonons or Berry phases, count in this record's times, but not in its values.", "The remaining notes are on the crystal's structure and ground state.", "Without a U, the gap in r²SCAN of a compound with moments on an open d shell can be several times too narrow."]}, "run_times": {"this_property": ["r²SCAN finite-difference Γ-point phonons with their ground state (42 atoms, 36 k-points, spin-polarised): 42 min on 16 vCPUs (AMD EPYC).", "r²SCAN single point with Berry-phase polarisation, 64 runs (42 atoms, 48 k-points, spin-polarised): 31 s to 1.9 min each on 16 vCPUs (AMD EPYC), summing to 94 min.", "HSE06 single point (42 atoms, 12 k-points, spin-polarised): 79 s on 16 vCPUs (AMD EPYC).", "HSE06 DFPT permittivity and Born charges with their ground state (42 atoms, 12 k-points, further k-points of its own for the field's response, spin-polarised): 17 min on 32 vCPUs (AMD EPYC).", "PBEsol+U single point, 3 runs (42 atoms, spin-polarised): from 13 s (18 k-points) to 76 s (80 k-points) on 16 vCPUs (AMD EPYC), summing to 1.8 min.", "PBEsol+U search for the lowest filling of the orbitals (42 atoms, 6 k-points, spin-polarised, light settings): 33 s on 4 vCPUs (AMD EPYC).", "PBEsol+U relaxation (42 atoms, 18 k-points, spin-polarised, 8 steps): 46 s on 16 vCPUs (AMD EPYC).", "PBEsol+U single point with band energies, 2 runs (42 atoms, 80 k-points, spin-polarised): 85 s (bands at 29 k-points) and 1.9 min (bands at 96 k-points) on 16 vCPUs (AMD EPYC).", "PBEsol+U DFPT Γ-point phonons, permittivity and Born charges with their ground state (42 atoms, 32 k-points, further k-points of its own for the field's response, spin-polarised): 35 min on 16 vCPUs (AMD EPYC).", "Together these used 56 vCPU-hours."]}}